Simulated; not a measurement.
{"formula": "BiCoF5", "space_group": "C2/c", "property": "band gap", "method": {"name": "HSE06, without phonons or spin–orbit coupling, but for the values that name the coupling", "program": "dft", "known_error": "In our tests on 44 magnetic insulators of 3d metals, HSE06 missed the measured gap, mostly an edge of absorption, by 0.7 eV on average, and was usually too wide."}, "notes": ["Excitations within a partly filled d shell can absorb light far below this gap.", "That is with the moments along c, and is only an estimate, since a magnet's band edges may be other states in the two methods.", "Coordinates of k are in the reciprocal axes of the conventional cell.", "The remaining notes are on the crystal's structure and ground state.", "r²SCAN+U can choose the wrong magnetic order, or give one to a crystal that really has none."], "structure": {"cell": {"a": 9.206, "b": 6.757, "c": 7.74, "beta": 114.67}, "sites": [["Bi", "4e", 0, 0.4462, 0.25], ["Co", "4a", 0, 0, 0], ["F", "4e", 0, 0.0985, 0.25], ["F", "8f", 0.0083, 0.307, 0.9645], ["F", "8f", 0.2361, 0.0186, 0.6228]], "relaxed_in": "r²SCAN+U (U = 2.3 eV on Co)", "starting_structure": "a calculated one from the Alexandria database"}, "values": {"band_gap_eV": 4.72, "gap_type": "indirect", "least_direct_gap_eV": 4.78, "least_direct_gap_at": "zone-boundary point k = (0.5, 0.5, 0)", "band_gap_with_spin_orbit_eV": 4.1, "sizes_of_the_largest_moments_within_atomic_spheres_μB": {"Co": 2.63}}, "ground_state": {"method": "r²SCAN+U", "program": "dft", "energy_above_hull_meV_per_atom": 65, "band_gap_eV": 3.91, "band_gap_with_spin_orbit_eV": 3.29, "magnetic_order": "antiferromagnetic"}, "notes_on_the_results": {"notes": ["The gap with spin–orbit coupling is HSE06's, less the 0.62 eV that the coupling takes from the gap in r²SCAN+U on this structure."]}, "run_times": {"this_property": ["HSE06 single point with band energies (14 atoms, 30 k-points, bands at 6 k-points, spin-polarised): 78 s on 16 vCPUs (AMD EPYC)."]}}